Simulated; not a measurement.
{"material": "amorphous SiO₂/largely crystalline HfO₂ with an oxide layer of 50% Nd and 50% P", "family": "dipole layers between amorphous silica and largely crystalline hafnia", "design": {"dopant": "Nd", "codopant": "P", "share": 50}, "added_cations_1e14_per_cm2": {"Nd": 3.63, "P": 3.63}, "method": "Learned potentials made this structure. NEP89 quenched the two films, and PET-MAD relaxed them, and then, with every mass set to 25 u, melted the middle of the stack at 5000 K, held it at 3200 K for 4.5 ps, cooled it to 1400 K in 9 ps and then to 100 K, and relaxed it. r²SCAN in our DFT code at 500 eV (PAW, Γ point, dipole correction) then relaxed it for up to 12 steps, towards 0.12 eV/Å. Atoms tagged 0 stayed where the potentials put them, and those tagged 2 moved as one body. The undoped stacks' and crystalline oxides' values were calculated beforehand in our DFT code, with the same PAW files. A threshold shift is the vacuum step of a blank, which is the same stack with a layer of HfO₂, less this stack's. The learned potential is poor for open 4f shells, so it melted La in place of Nd, and only the DFT relaxation tells the two apart. There Nd is trivalent, with its 4f electrons held in the core, so their levels are left out of the gap. In trials with P alone, no chain of bonds joined the silica to the hafnia in 3 of 16 cells. The shift of such a cell is that of two separate faces with the oxide between them, and not of a bonded gate stack.", "check_against_measurements": "This method missed its check: for six elements, differences between mean shifts were 0.32 V off, where 0.25 was allowed and predicting no change gives 0.44. That supports a large change's direction, and not its size. The other quantities are unchecked. No measured shift was compared for Nd. No measured shift was compared for P.", "limits": "There is no silicon channel, gate metal or fixed charge, and the layer was put at the interface by hand. The potentials have no explicit long-range electrostatics. PET-MAD's energies favour large dipoles more than r²SCAN's do, so it probably exaggerates differences between layers. The slab's free faces can set its gap. The melt's height is fixed by an assumed volume for each oxide, which the added thickness mostly repeats.", "note": "This is one small glass. Its step scatters from glass to glass by 0.6 to 1.2 V, depending on the layer, so only the mean of many is a prediction. A state's shares are as our DFT code divides it among the atoms, and another division would give other shares.", "caution": "Some of these results are doubtful; see the notes after them.", "zero_of_the_shifts": "The blank only adds HfO₂ to HfO₂, which should shift nothing, yet its vacuum step lies 0.26 ± 0.05 V from that of the stack with no layer, for an unknown cause. So the zero of these shifts is unsure by about that much, and those from the blank were mostly more negative than the measured ones.", "threshold_shift_of_all_cells_V": {"mean": -0.519, "standard_error": 0.081, "cells": 128, "mean_from_the_stack_with_no_layer": -0.254}, "r2SCAN": {"vacuum_step_hafnia_less_silica_eV": -1.22, "slab_gap_eV": 3.674, "highest_filled_state_shares": {"O": 0.95, "Si": 0.02, "Hf": 0.02, "P": 0.0, "Nd": 0.0}, "lowest_empty_state_shares": {"O": 0.4, "Si": 0.0, "Hf": 0.6, "P": 0.0, "Nd": 0.0}, "threshold_shift_V": -0.424, "largest_force_left_eV_per_angstrom": 0.095, "dopants": {"Nd": {"effective_coordination_number": 4.84, "oxygen_bond_angstrom": 2.355, "share_of_its_oxygens_on_Si": 0.32, "share_of_its_oxygens_on_Hf": 0.53}, "P": {"effective_coordination_number": 3.96, "oxygen_bond_angstrom": 1.536, "share_of_its_oxygens_on_Si": 0.31, "share_of_its_oxygens_on_Hf": 0.44}}, "Si_O_Si_bridges": 42, "oxygens_on_one_Si": 12, "O_O_bonds": 0}, "structure_from_the_learned_potentials": {"cell_angstrom": [10.5, 10.5, 30.0], "elements": "O O O O O O Si Si Si O O O Si O Si Si Si Si O O O O O Si O O O Si O O Si O O O Si O O O Si O O Si O O O O O Si Si O Si O O O O O Si O O Si O Si O Si Si Si O O Si O O O O Hf Hf O Hf Hf O O Hf O O O Hf O O O O O O O Hf O Hf O O O O O Hf Hf O O O Hf Hf Hf O Hf O Hf O O O Hf O Hf O O O O O Hf O O O O O Hf O O Hf O Hf O O O Hf O O Hf Hf O O O O P O O Nd P Nd O O O O Nd P O O O O O Nd O O P", "tags": "110011000000110100011000011101011011011011000001000010111000010101010111122221121222212121222121212221222112111121121212212111122212111111112212111111111111111111111111", "positions_angstrom": [[0.215, 5.492, 12.307], [2.998, 5.551, 10.648], [2.245, 6.961, 6.015], [9.739, 0.756, 5.228], [1.995, 3.154, 11.496], [6.146, 9.601, 10.618], [4.377, 3.445, 6.796], [8.325, 4.834, 6.577], [2.793, 5.748, 6.943], [3.972, 4.904, 6.164], [1.731, 2.239, 8.866], [9.006, 8.667, 5.556], [4.014, 1.342, 14.339], [5.681, 10.077, 17.161], [6.05, 4.673, 8.804], [5.51, 0.0, 9.373], [5.438, 9.182, 6.632], [8.047, 7.608, 6.353], [8.058, 1.578, 6.999], [4.417, 3.52, 11.054], [4.115, 7.902, 10.471], [2.16, 9.079, 7.766], [0.265, 2.458, 6.805], [9.608, 6.411, 8.588], [4.755, 3.789, 8.356], [7.013, 3.974, 9.884], [1.99, 8.143, 13.595], [4.862, 2.02, 11.44], [3.973, 8.956, 5.957], [8.669, 3.911, 11.849], [6.451, 1.424, 6.877], [6.453, 2.295, 11.779], [3.263, 4.744, 13.221], [10.213, 9.863, 7.435], [9.835, 4.849, 11.159], [10.482, 3.764, 10.096], [1.187, 9.284, 5.358], [5.505, 6.007, 9.51], [6.847, 1.959, 15.033], [9.506, 5.06, 7.689], [9.342, 6.05, 10.136], [3.142, 4.318, 11.707], [5.422, 9.258, 8.276], [1.712, 4.614, 7.415], [3.032, 2.526, 6.682], [6.487, 8.022, 6.226], [5.645, 2.652, 6.165], [3.964, 6.47, 9.735], [9.346, 2.083, 6.139], [3.34, 6.514, 8.256], [2.411, 8.58, 6.23], [6.914, 4.845, 7.423], [3.392, 2.487, 15.233], [8.411, 7.38, 7.962], [0.651, 9.458, 9.951], [10.172, 9.788, 12.311], [1.075, 2.619, 10.306], [0.404, 7.352, 8.359], [8.251, 6.157, 5.64], [1.647, 2.975, 7.437], [6.047, 0.08, 6.073], [2.882, 9.373, 13.21], [5.942, 1.275, 8.41], [7.107, 3.77, 11.487], [10.173, 9.781, 5.814], [5.245, 8.526, 11.464], [8.738, 3.546, 5.655], [4.495, 0.904, 10.31], [0.667, 8.96, 8.379], [8.092, 1.66, 14.084], [4.397, 9.176, 12.676], [4.035, 1.607, 12.75], [0.562, 6.188, 16.04], [2.054, 4.449, 23.239], [9.051, 4.443, 23.246], [0.302, 0.308, 22.948], [0.307, 7.032, 24.341], [7.104, 8.508, 20.577], [0.602, 8.75, 17.56], [7.305, 5.558, 22.961], [6.86, 3.587, 17.386], [7.305, 0.309, 22.955], [5.556, 5.889, 24.772], [0.286, 3.029, 22.757], [3.803, 1.78, 24.34], [9.174, 1.73, 20.961], [2.052, 0.64, 24.758], [1.632, 4.602, 21.02], [5.551, 3.077, 24.725], [3.154, 7.963, 16.819], [2.062, 8.332, 24.704], [3.821, 8.282, 22.752], [0.298, 1.781, 24.34], [0.527, 3.263, 18.694], [3.812, 7.034, 24.34], [7.199, 2.25, 18.916], [9.058, 8.33, 24.718], [6.241, 7.417, 12.104], [2.058, 5.893, 24.764], [2.046, 3.079, 24.707], [5.558, 9.694, 23.236], [0.21, 6.112, 20.699], [9.054, 0.634, 24.765], [3.807, 0.309, 22.946], [5.562, 8.331, 24.715], [7.17, 1.88, 20.875], [1.693, 6.945, 17.633], [5.557, 4.444, 23.248], [10.161, 9.495, 15.31], [3.549, 0.494, 20.388], [4.183, 5.769, 19.579], [3.8, 9.802, 17.338], [5.549, 0.634, 24.763], [5.346, 9.376, 21.194], [1.902, 7.11, 19.826], [7.301, 1.78, 24.348], [2.068, 1.829, 20.635], [9.053, 9.694, 23.238], [5.197, 1.541, 20.717], [9.06, 5.887, 24.769], [3.811, 3.03, 22.759], [2.396, 9.468, 21.166], [3.809, 5.556, 22.956], [8.421, 6.666, 18.373], [0.395, 1.23, 10.926], [5.75, 4.341, 20.989], [4.962, 3.903, 17.569], [9.045, 3.078, 24.723], [7.299, 3.027, 22.762], [2.056, 9.698, 23.232], [10.376, 6.047, 18.668], [0.304, 5.555, 22.955], [3.622, 7.871, 20.665], [5.564, 1.02, 14.722], [0.257, 2.83, 20.65], [8.85, 7.269, 20.36], [7.166, 8.31, 18.622], [9.456, 4.542, 21.057], [0.12, 4.364, 17.041], [3.323, 0.96, 18.389], [0.301, 8.28, 22.755], [7.31, 7.034, 24.347], [7.281, 0.196, 18.08], [7.311, 8.279, 22.757], [2.223, 4.946, 17.407], [5.774, 6.896, 20.866], [0.025, 2.986, 15.687], [0.676, 10.233, 11.306], [8.522, 4.83, 17.277], [3.084, 10.45, 14.497], [3.106, 3.517, 19.018], [5.619, 5.556, 20.078], [4.072, 4.709, 15.315], [6.391, 4.959, 12.371], [8.088, 6.531, 13.491], [7.512, 10.441, 20.125], [6.404, 3.516, 15.313], [10.199, 1.304, 14.33], [6.633, 6.311, 13.173], [7.364, 1.672, 16.584], [9.1, 10.22, 17.444], [8.947, 7.803, 16.733], [2.109, 10.191, 11.908], [6.718, 5.475, 18.978], [10.447, 7.096, 13.894], [3.951, 9.091, 19.159], [5.68, 6.296, 14.335], [9.846, 9.064, 16.742]]}, "structure_after_r2SCAN": {"cell_angstrom": [10.5, 10.5, 30.0], "elements": "O O O O O O Si Si Si O O O Si O Si Si Si Si O O O O O Si O O O Si O O Si O O O Si O O O Si O O Si O O O O O Si Si O Si O O O O O Si O O Si O Si O Si Si Si O O Si O O O O Hf Hf O Hf Hf O O Hf O O O Hf O O O O O O O Hf O Hf O O O O O Hf Hf O O O Hf Hf Hf O Hf O Hf O O O Hf O Hf O O O O O Hf O O O O O Hf O O Hf O Hf O O O Hf O O Hf Hf O O O O P O O Nd P Nd O O O O Nd P O O O O O Nd O O P", "tags": "110011000000110100011000011101011011011011000001000010111000010101010111122221121222212121222121212221222112111121121212212111122212111111112212111111111111111111111111", "positions_angstrom": [[0.298, 5.421, 12.18], [3.01, 5.602, 10.644], [2.245, 6.961, 6.015], [9.739, 0.756, 5.228], [1.959, 3.208, 11.466], [6.212, 9.631, 10.592], [4.377, 3.445, 6.796], [8.325, 4.834, 6.577], [2.793, 5.748, 6.943], [3.972, 4.904, 6.164], [1.731, 2.239, 8.866], [9.006, 8.667, 5.556], [4.052, 1.305, 14.26], [5.861, 9.81, 16.732], [6.05, 4.673, 8.804], [5.518, -0.002, 9.364], [5.438, 9.182, 6.632], [8.047, 7.608, 6.353], [8.058, 1.578, 6.999], [4.362, 3.505, 10.971], [4.175, 7.934, 10.443], [2.16, 9.079, 7.766], [0.265, 2.458, 6.805], [9.608, 6.411, 8.588], [4.755, 3.789, 8.356], [7.014, 3.939, 9.853], [2.086, 8.068, 13.477], [4.799, 2.015, 11.39], [3.973, 8.956, 5.957], [8.657, 3.889, 11.822], [6.451, 1.424, 6.877], [6.381, 2.302, 11.75], [3.338, 4.735, 13.173], [10.213, 9.863, 7.435], [9.824, 4.799, 11.109], [10.413, 3.688, 10.036], [1.187, 9.284, 5.358], [5.52, 6.012, 9.5], [6.963, 1.75, 14.624], [9.506, 5.06, 7.689], [9.316, 6.024, 10.119], [3.132, 4.34, 11.669], [5.422, 9.258, 8.276], [1.712, 4.614, 7.415], [3.032, 2.526, 6.682], [6.487, 8.022, 6.226], [5.645, 2.652, 6.165], [3.985, 6.496, 9.727], [9.346, 2.083, 6.139], [3.34, 6.514, 8.256], [2.411, 8.58, 6.23], [6.914, 4.845, 7.423], [3.514, 2.455, 15.177], [8.411, 7.38, 7.962], [0.729, 9.476, 9.92], [10.245, 9.687, 12.234], [1.064, 2.614, 10.298], [0.404, 7.352, 8.359], [8.251, 6.157, 5.64], [1.647, 2.975, 7.437], [6.047, 0.08, 6.073], [2.966, 9.312, 13.161], [5.942, 1.275, 8.41], [7.098, 3.746, 11.457], [10.173, 9.781, 5.814], [5.327, 8.535, 11.429], [8.738, 3.546, 5.655], [4.462, 0.867, 10.277], [0.667, 8.96, 8.379], [8.094, 1.377, 13.576], [4.49, 9.182, 12.647], [3.935, 1.594, 12.677], [0.758, 5.985, 15.637], [2.216, 4.149, 22.724], [9.213, 4.143, 22.73], [0.464, 0.008, 22.432], [0.47, 6.733, 23.825], [7.252, 8.2, 20.055], [0.951, 8.582, 17.126], [7.468, 5.258, 22.445], [7.083, 3.329, 16.984], [7.468, 0.009, 22.439], [5.719, 5.589, 24.256], [0.449, 2.729, 22.241], [3.966, 1.48, 23.825], [9.355, 1.417, 20.459], [2.214, 0.34, 24.242], [1.794, 4.288, 20.507], [5.713, 2.777, 24.209], [3.441, 7.56, 16.351], [2.225, 8.033, 24.188], [3.984, 7.982, 22.236], [0.461, 1.481, 23.824], [0.725, 2.989, 18.177], [3.974, 6.735, 23.824], [7.416, 1.953, 18.452], [9.22, 8.03, 24.202], [6.314, 7.423, 12.062], [2.22, 5.593, 24.248], [2.208, 2.779, 24.191], [5.72, 9.394, 22.72], [0.386, 5.817, 20.223], [9.216, 0.335, 24.25], [3.969, 0.009, 22.43], [5.724, 8.031, 24.2], [7.35, 1.561, 20.404], [1.924, 6.69, 17.226], [5.719, 4.144, 22.732], [10.333, 9.396, 14.999], [3.731, 0.182, 19.845], [4.319, 5.419, 19.071], [3.979, 9.494, 16.793], [5.711, 0.334, 24.247], [5.485, 9.08, 20.67], [2.069, 6.82, 19.39], [7.464, 1.481, 23.832], [2.26, 1.547, 20.087], [9.215, 9.394, 22.722], [5.376, 1.24, 20.177], [9.223, 5.587, 24.254], [3.974, 2.73, 22.243], [2.567, 9.188, 20.669], [3.972, 5.257, 22.44], [8.617, 6.394, 17.899], [0.451, 1.209, 10.981], [5.924, 4.059, 20.495], [5.197, 3.59, 17.233], [9.207, 2.778, 24.207], [7.462, 2.728, 22.246], [2.218, 9.398, 22.716], [10.572, 5.783, 18.205], [0.466, 5.255, 22.439], [3.798, 7.585, 20.168], [5.604, 0.889, 14.469], [0.437, 2.519, 20.125], [9.001, 6.974, 19.873], [7.334, 8.009, 18.114], [9.618, 4.239, 20.545], [0.314, 4.135, 16.557], [3.517, 0.657, 17.856], [0.464, 7.98, 22.239], [7.472, 6.734, 23.831], [7.467, -0.055, 17.623], [7.474, 7.979, 22.241], [2.45, 4.712, 16.94], [5.901, 6.6, 20.335], [0.144, 2.809, 15.196], [0.761, 10.201, 11.28], [8.733, 4.587, 16.819], [3.185, 10.349, 14.495], [3.248, 3.156, 18.464], [5.757, 5.247, 19.562], [4.275, 4.664, 15.185], [6.398, 4.977, 12.286], [8.211, 6.487, 13.336], [7.664, 10.133, 19.658], [6.595, 3.317, 14.939], [10.155, 1.044, 14.021], [6.74, 6.3, 13.098], [7.618, 1.401, 16.111], [9.38, 9.996, 17.216], [9.264, 7.628, 16.362], [2.178, 10.169, 11.895], [6.887, 5.199, 18.487], [10.555, 7.017, 13.728], [4.058, 8.784, 18.642], [5.859, 6.284, 14.315], [10.128, 8.908, 16.434]]}, "notes_on_the_results": {"known_limit": "Where our DFT code holds a lanthanide's 4f shell in the core, it uses pslibrary's PAW files with an added f projector. That projector was set by agreement with VASP, so a repeat in VASP isn't wholly independent. "}, "run_times": ["melt and quench of 2 cells with the learned potential PET-MAD, 64 runs (168 atoms): 2,090 to 5,038 s each on 4 vCPUs (AMD EPYC, Intel Xeon).", "r²SCAN relaxation in our DFT code, 128 runs (168 atoms): 156 to 801 s each on 16 vCPUs (AMD EPYC, Intel Xeon).", "HSE06 single point in our DFT code, 4 runs (168 atoms): 459 to 855 s each on 16 vCPUs (AMD EPYC, Intel Xeon)."]}